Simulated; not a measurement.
{"formula": "Sr3Pa2MgP6", "space_group": "C2/m", "property": "orbital make-up of the electronic states", "method": {"name": "r²SCAN+rVV10, with Löwdin's projections of the states", "program": "our DFT code", "known_error": "In our tests on 61 crystals, our DFT code and VASP agreed within 0.05 eV on a centre and 1 point on a share nine times in ten, but another choice of orbitals often changes a share by 10 to 60% of itself, and typically moves a centre by 0.1 eV, or by 0.3 for an early metal's d and 0.7 for a metal's p."}, "notes": ["Our DFT code projects the states on free atoms' orbitals, made orthogonal by Löwdin's method, and our own script averages over energy, so counts and shares are approximate.", "A shell's centre is the mean energy of the middle 80% of its filled states, over all its element's atoms, and its marks are the means around their 10% and 90% points. Its count includes its share of the bonds, so a formally empty shell has one too.", "Energies are from the valence-band top, and states are counted down to −12 eV, or −17 for Pa 6d and P 3p. A shell may have gaps between its marks, so its centre is a mean and needn't be a level. Weight in a distant band can pull a mark far out, and the centre too.", "In reality the 5f states of Pa are much changed by spin–orbit coupling and by correlation, which are left out, so their figures are only a rough guide.", "The shares of the highest filled and the lowest empty state are means over any states that are degenerate with them. Those within 0.3 eV can differ, since a flatter band nearby can outweigh that state.", "The rest of the states lies in shells that aren't named, such as most elements' outer s, or in no orbital, as between the atoms. Most metals' empty p shells aren't projected on, so their neighbours' counts and shares take in part of that weight.", "The empty d shell of Sr is projected on for the shares, and not for the counts.", "The d shells of Sr and Pa are wide enough to take in part of the neighbours' states, so their weight in the filled states can be too high.", "The remaining notes are on the crystal's structure and ground state.", "Few compounds of Pa have been made, so a missing competing phase is likelier than usual.", "The gap in r²SCAN+rVV10 is typically 20 to 30% too narrow, by our tests."], "structure": {"cell": {"a": 7.113, "b": 12.317, "c": 7.289, "beta": 108.88}, "sites": [["Sr", "2a", 0, 0, 0], ["Sr", "4g", 0, 0.3368, 0], ["Pa", "4h", 0, 0.1674, 0.5], ["Mg", "2d", 0, 0.5, 0.5], ["P", "4i", 0.2285, 0, 0.7147], ["P", "8j", 0.2437, 0.3282, 0.7155]], "relaxed_in": "r²SCAN+rVV10", "starting_structure": "a calculated one from the Alexandria database"}, "values": {"filled_shells": {"Pa 6d": {"electrons_per_atom": 3.0, "centre_eV": null, "lower_mark_eV": null, "upper_mark_eV": -0.8}, "Pa 5f": {"electrons_per_atom": 1.6, "centre_eV": -0.59, "lower_mark_eV": -2.6, "upper_mark_eV": -0.1}, "P 3p": {"electrons_per_atom": 4.2, "centre_eV": -1.22, "lower_mark_eV": -2.6, "upper_mark_eV": -0.2}}, "shares_within_0.3_eV_of_the_valence_band_top_percent": {"P 3p": 67, "Pa 5f": 21, "Sr 4d": 8, "Pa 6d": 2, "the rest": 3}, "shares_within_0.3_eV_of_the_conduction_band_bottom_percent": {"Pa 5f": 37, "Sr 4d": 29, "Pa 6d": 26, "P 3p": 4, "the rest": 5}, "shares_of_the_highest_filled_state_percent": {"P 3p": 70, "Pa 5f": 21, "Sr 4d": 5, "Pa 6d": 1, "the rest": 3}, "shares_of_the_lowest_empty_state_percent": {"Sr 4d": 42, "Pa 6d": 39, "Pa 5f": 9, "P 3p": 4, "the rest": 6}}, "ground_state": {"method": "r²SCAN+rVV10", "program": "our DFT code", "energy_above_hull_meV_per_atom": 46, "magnetic_order": "none"}, "notes_on_the_results": {"notes": ["Part of Pa 6d lies far down, among the s bands, which pull its lower mark down to −8.8 eV, and can pull its centre too, which comes out at −2.98 eV, so neither is given as a value."]}, "run_times": {"this_property": ["Our DFT code, r²SCAN+rVV10 single point with density of states, 2 runs (12 atoms, 100 k-points, 800-point k-mesh for the density of states): 30 to 47 s each on 16 vCPUs (Intel Xeon).", "Of these, the runs added for the analysis of the shells (methods run: r²SCAN+rVV10) used 8.0 vCPU-minutes.", "Of these, the runs added for the analysis of the band edges (methods run: r²SCAN+rVV10) used 13 vCPU-minutes.", "A calculation may also rest on runs that weren't added for it."]}}